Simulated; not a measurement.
{"formula": "Pd2ZrGa", "space_group": "Fm-3m", "property": "relaxed structure and ground state", "method": {"name": "revPBE+D3", "program": "dft", "in_general": "The crystal is relaxed with density functional theory in a plane-wave PAW code, using revPBE+D3, with spin. That is revPBE, a GGA functional, with the D3(BJ) correction for dispersion forces. DFT starts from a learned potential's guess (PET-MAD or PET-OMat) where that lies near the starting structure, and from the starting structure too where the guess goes far. A few collinear magnetic orders are tried wherever a moment survives, and the relaxation keeps the starting symmetry unless such an order lowers it. All this is at 0 K, for perfectly ordered crystals, without zero-point energy, spin–orbit coupling or a Hubbard U."}, "values": {"volume_Å3_per_atom": 15.95, "density_g_per_cm3": 9.73, "formation_energy_eV_per_atom": -0.759, "band_gap_eV": 0.0, "magnetic_order": "none"}, "structure": {"cell": {"a": 6.343}, "sites": [["Pd", "8c", 0.25, 0.25, 0.25], ["Zr", "4a", 0, 0, 0], ["Ga", "4b", 0.5, 0.5, 0.5]], "relaxed_in": "revPBE+D3", "starting_structure": "a calculated one from the Materials Cloud three-dimensional crystals database, as copied in the data set Massive Atomic Diversity", "before_relaxation": {"space_group": "Fm-3m", "cell": {"a": 6.366}, "sites": [["Pd", "8c", 0.25, 0.25, 0.25], ["Zr", "4a", 0, 0, 0], ["Ga", "4b", 0.5, 0.5, 0.5]]}}, "notes_on_the_results": {"notes": ["Relaxed Pd₂ZrGa: space group Fm-3m, 4 atoms in the primitive cell, 15.95 Å³ per atom, 9.73 g/cm³", "Neighbours: Pd has 4 Ga at 2.75 Å, 4 Zr at 2.75 Å and 6 Pd at 3.17 Å. Zr has 8 Pd at 2.75 Å and 6 Ga at 3.17 Å. Ga has 8 Pd at 2.75 Å and 6 Zr at 3.17 Å.", "Formation energy: −0.759 eV per atom, from fcc Pd (space group Fm-3m), hcp Zr (space group P6_3/mmc) and α-Ga (space group Cmce).", "Magnetism: no moments. No lower state came from starting with parallel or opposed spins.", "Band gap (revPBE+D3): none, so it is a metal. The density of states at the Fermi level, averaged over about 0.1 eV, is 0.68 per eV per atom."]}, "run_times": {"this_calculation": ["revPBE+D3 single point, 7 runs: from 3 s (4 atoms, 5×5×5 k-mesh, spin-polarised) to 5 s (8 atoms, 256 k-points, spin-polarised, light settings) on 4 vCPUs (AMD EPYC), summing to 25 s.", "revPBE+D3 relaxation, 2 runs (4 atoms): 4 s (8×8×8 k-mesh, 5 steps) and 6 s (15×15×15 k-mesh, 4 steps) on 4 vCPUs (AMD EPYC).", "revPBE+D3 single point with band energies (4 atoms, 9×9×9 k-mesh, bands at 132 k-points): 4 s on 4 vCPUs (AMD EPYC).", "s-dftd3, D3 dispersion energies at several volumes (4 atoms): 1 s on 4 vCPUs (Intel Xeon).", "Together these used 2.7 vCPU-minutes."]}}